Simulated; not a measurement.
{"formula": "Y2Mn3RuGe4", "space_group": "P-4m2", "property": "magnetic moments under pressure", "method": {"name": "r²SCAN, from cells of slightly less and more volume with the shape and atoms relaxed, at 0 K", "program": "dft", "known_error": "In our tests of r²SCAN on three strongly magnetic metals, the net moment's fall with pressure was within 12% of the measured one in two of them, but three times too small in YFe₂, and in 29 crystals whose d ln m/d ln V was 1 or more, another meta-GGA found no magnetic order in half, and typically differed by a factor of two in the rest."}, "notes": ["The remaining notes are on the crystal's structure and ground state.", "r²SCAN can give a metal moments that are too large, or that the real one lacks, and can choose the wrong order."], "values": {"log_moment_slope_with_log_volume": 0.72, "hydrostatic_bulk_modulus_GPa": 104}, "structure": {"cell": {"a": 4.058, "c": 10.762}, "sites": [["Y", "2g", 0, 0.5, 0.2571], ["Mn", "1a", 0, 0, 0], ["Mn", "1b", 0.5, 0.5, 0], ["Mn", "1c", 0.5, 0.5, 0.5], ["Ru", "1d", 0, 0, 0.5], ["Ge", "2g", 0, 0.5, 0.63], ["Ge", "2g", 0, 0.5, 0.863]], "relaxed_in": "r²SCAN", "starting_structure": "a calculated one, made by putting other elements into a structure from the Materials Project or the Crystallography Open Database and relaxing it with the learned potential PET-OMat"}, "ground_state": {"method": "r²SCAN", "program": "dft", "energy_above_hull_meV_per_atom": 0, "magnetic_order": "ferrimagnetic"}, "notes_on_the_results": {"notes": ["With 2% less and more volume (steps of 0.02 in ln V), and the shape and atoms relaxed, in the same magnetic order, the pressure changes by +2.17 and −1.98 GPa, which is a bulk modulus of 104 GPa. Each 1% of volume changes a by 0.34% and c by 0.31%.", "The integral of the spin density's size, which is 1.25 μB per atom, changes by −1.45% when squeezed and by +1.41% when stretched, so d ln m/d ln V is 0.72. The net moment changes by +0.006 and −0.005 μB per formula unit."]}, "run_times": {"this_property": ["r²SCAN relaxation in a fixed cell, 5 runs (10 atoms, 486 k-points, spin-polarised): from 22 s (2 steps) to 51 s (4 steps) on 16 vCPUs (AMD EPYC), summing to 2.7 min."]}}